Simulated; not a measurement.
{"formula": "Y2RhIn3", "space_group": "Pmm2", "property": "plasma frequency and Fermi velocity", "method": {"name": "r²SCAN", "program": "The DFT code and BoltzTraP2 26.3.1", "known_error": "In our tests on 28 metals, its plasma frequencies missed the measured ones by 13% in the median and were mostly too high, most of all in the magnets Fe and FeSn, at 1.7 and 2.6 times the measured."}, "notes": ["BoltzTraP2 interpolated the bands from 602 irreducible k-points. The sums over the Fermi surface are at 300 K, without spin–orbit coupling. The plasma frequency is Drude's, unscreened. All electrons are taken to have one mean free path λ, which isn't calculated. Correlations that make electrons heavier are left out."], "values": {"plasma_frequency_eV": 3.91, "rms_fermi_velocity_1e5_m_per_s": 5.25, "resistivity_times_mean_free_path_1e-16_ohm_m2": 18.5, "lowest_plasma_frequency_eV": 2.3, "highest_plasma_frequency_eV": 5.53, "resistivity_times_mean_free_path_along_best_axis_1e-16_ohm_m2": 10.5, "resistivity_times_mean_free_path_along_worst_axis_1e-16_ohm_m2": 45.1}, "structure": {"cell": {"a": 3.637, "b": 4.759, "c": 8.288}, "sites": [["Y", "1a", 0, 0, 0], ["Y", "1b", 0, 0.5, 0.4273], ["Rh", "1c", 0.5, 0, 0.2793], ["In", "1c", 0.5, 0, 0.6038], ["In", "1d", 0.5, 0.5, 0.1279], ["In", "1d", 0.5, 0.5, 0.7883]], "relaxed_in": "r²SCAN", "starting_structure": "a calculated one from the Alexandria database"}, "ground_state": {"method": "r²SCAN", "program": "dft", "energy_above_hull_meV_per_atom": 114, "magnetic_order": "none"}, "notes_on_the_results": {"notes": ["The plasma frequency is 5.53 eV along a, 3.18 along b and 2.30 along c, with a root mean square of 3.91. On their own k-mesh, these sums have 0.51 states per eV and atom at the Fermi level.", "The resistivity times λ is 10.5 × 10⁻¹⁶ Ω m² along a, 22.4 along b and 45.1 along c, with a harmonic mean of 18.5."]}, "run_times": {"this_property": ["r²SCAN single point with band energies (6 atoms, 288 k-points, bands at 100 k-points): 19 s on 4 vCPUs (AMD EPYC).", "r²SCAN single point with band energies, 4 runs (6 atoms, 288 k-points): from 10 s (bands at 258 k-points) to 20 s (bands at 602 k-points) on 16 vCPUs (AMD EPYC), summing to 56 s.", "BoltzTraP2, band interpolation and Boltzmann transport, 3 runs (6 atoms, 6 bands): from 6 s (100 irreducible k-points) to 8 s (602 irreducible k-points) on 4 vCPUs (AMD EPYC), summing to 20 s.", "Together these used 18 vCPU-minutes."]}}